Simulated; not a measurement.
{"title": "A matched pair for the selective deposition of Ru: Ru(tmm)(CO)₃, with SiMe₃(NMe₂) as the inhibitor, on TiSi₂(001) and on SiO₂", "precursor": "Ru(tmm)(CO)₃ [tricarbonyl(trimethylenemethane)ruthenium]", "inhibitor": "SiMe₃(NMe₂) [(dimethylamino)trimethylsilane]", "co-reactant": "H₂ [hydrogen]", "series": ["Selective deposition: Ru(tmm)(CO)₃ [tricarbonyl(trimethylenemethane)ruthenium], after SiMe₃(NMe₂) [(dimethylamino)trimethylsilane], on two surfaces. The first is each member in turn, and the second is amorphous SiO₂ with 4.1 OH per nm²", "Selective deposition: Ru(tmm)(CO)₃ [tricarbonyl(trimethylenemethane)ruthenium], after each inhibitor, on two surfaces. The first is bare C54-TiSi₂(001), and the second is amorphous SiO₂ with 4.1 OH per nm²"], "method": "Plane-wave PAW DFT, on periodic slabs. Learned potentials quenched any glass and proposed the poses and paths, and r²SCAN+rVV10 refined the lowest, so it gives the structures, bond lengths and charges. The other functionals' energies are single points on those structures, with hybrids only where the slab has a gap. A lower pose or path may exist, and only a few sorts of first reaction were searched. On a layer those were up to three sorts at what is left of the surface, and one attack on the inhibitor.", "known_errors": "Such calculations failed our test of whether they predict a measured selectivity. A kinetic rule, which we fixed beforehand, turned their energies into a call of growth on one surface, on the other, or with no selectivity. It was right for 22 of 50 published cases (44%), where always saying “no selectivity” is right for 25. Of the 25 selective cases it got 6 and had 3 backwards, and it called 9 of the other 25 selective. Where all the functionals agreed it was right for 19 of 38. On 24 further cases it got 11, as does that same guess. This tests the slabs, the energies and that rule together, and says nothing of any one energy's accuracy. The simpler comparisons of rates that are given here weren't tested themselves, and neither they nor the methods' agreement should be read as a forecast of whether or where a film grows. Each surface is one small, ideal patch, which is taken to stay as it is. A rate is that of the most reactive site that was found, however scarce, so a face with few such sites can seem as reactive as one with many. Steps, grain boundaries, dirt, later reactions, the precursor's decomposition in the gas and the growth of nuclei are left out, so a ratio of first steps' rates isn't a film's selectivity. This method's transition states missed our check against measurements: r²SCAN+rVV10 put 18 of 19, mostly of small molecules on silicon and metals, lower against the gas than experiments do, and was off by 0.38 eV on average (76% of their mean size, or 3.7 decades in a rate at 250 °C), and rev-vdW-DF2 by 0.30 eV (59%). A second check judged r²SCAN+rVV10's mean errors by pass marks that we fixed beforehand. Its measurements are mostly of small molecules, and its desorptions mostly of weakly bound ones, near 200 K. The 55 free-energy barriers to desorption from metals were 22% off, mostly too high, which passes, but is no better than guessing one value for all (rev-vdW-DF2 was 30% off, mostly too low, and misses). Without Au and Ag r²SCAN+rVV10's error is 32%, which would miss. The 31 on bare oxides and graphite were 18% off, which passes (rev-vdW-DF2 was 29% off, and misses). The 20 prefactors of desorption were 1.5 decades off, mostly too high, which only just passes, but is no better than guessing one value for all. The 16 free-energy barriers to a first reaction on metals were 26% off, mostly too low, which misses (rev-vdW-DF2 was 26% off, mostly too low, and misses). The 14 free-energy barriers to a layer's decomposition on metals were 51% off, mostly too high, which misses, and is no better than guessing one value for all (rev-vdW-DF2 was 50% off, and misses). The worst was four times too high, in a perfect layer that left its fragments no free site, and 3 more layers gave no value. The 10 chances that a precursor reacts at a collision were 4.2 decades off, too high in 8, which misses, and is no better than guessing one value for all (rev-vdW-DF2 was 4.0 decades off, too high in 8, and misses). About half of those references are our estimates from the dose that saturates a face, whereas the calculation is for its best site. The 12 chances that H₂ or CH₄ reacts at a collision with a metal were 1.6 decades off, too high in 12, which passes (rev-vdW-DF2 was 1.0 decades off, too high in 10, and passes). The 43 full layers' densities were 27% off, which misses. On metals the outcome was right for 42 of 43 molecules that react on heating, and 18 of 27 that leave whole, which misses. Another 5 of its slowest cases hadn't ended. No rate was checked for a precursor of Mo, Ru or Hf, on a native oxide, or for any precursor on a layer. The TiSi₂(001) slab isn't in its lowest form. The values here count from the slab as it was prepared, unless they say otherwise. We didn't test whether a state has taken a lower form. The SiO₂ slab isn't in its lowest form. The values here count from the slab as it was prepared, unless they say otherwise.", "definitions": "Energies are electronic ones, in eV, with no zero-point term. A binding energy, a top and a reaction energy count from the surface and the molecule apart, and are negative where they lie lower. A reaction's top is its highest saddle, or what stands in for one, and its products may lie higher still. Its barrier is that top above the whole molecule's bound state, as it's given. No barrier was searched between that state and the gas or a path's start, so the desorption barrier is taken as the binding's size. A reaction's values are those of the site where its path was followed, and its product may lie lower at another. A table of the fastest reaction's rates takes each method's own fastest at each temperature. But on a layer each reaction's way in from the gas was followed too, and gives the top where it's the harder step. A layer's loss counts from the intact layer, with any co-reactant apart. It's that of one of the better-held molecules, so a weaker one may go sooner, and the last ones later. A method that has no value for it is given r²SCAN+rVV10's in the fates. Those and the uptakes are a freshly dosed layer's, before any co-reactant. A star marks what is bound to the surface, and ·H a molecule or ligand that has taken up a hydrogen.", "rates": {"about": "Rates are by transition-state theory, from each named method's energies on r²SCAN+rVV10's structures, with a value for each temperature. The spread is the range of the methods' logarithms. rev-vdW-DF2 and optB88-vdW are close kin, so their agreement shows little. Gases are ideal, with their translation, rigid rotation, symmetry number and spin. Calculated vibrations are r²SCAN+rVV10's harmonic ones, of the whole molecule and of the surface's light atoms that it engages. A small imaginary one counts as real, and any under 50 cm⁻¹ is raised to that. Estimated vibrations come from a rule of ours, which turns a gas's rigid motions into soft vibrations and is fitted to calculated ones, so their prefactors are only typical ones. On 919 calculated states, most of them outside that fit, it misses the free energy's thermal part by 12% on average (about 13-fold in a rate at 280 °C), and by far more with bulky ligands, so it's shifted to match a like calculated state where there is one. For a bulky precursor that is bonded or reacting on an insulator's layer, that shift instead comes from fits of ours to how tightly its structure is held, made on about 4,000 calculated states. With each face left out in turn, they miss those states' thermal part by 5% on average (about threefold in a rate at 250 °C). They're less sure in the most crowded states, and at a top that is no saddle. On a conductor's layer the same fits are used, and are less sure, since they were made on insulators. They're corrected there by half of their mean miss on the clean face, for that precursor or else for others. Every site is taken to cover 0.2 nm², to match the calculated one, to ignore its neighbours and to trap each molecule that strikes it while it's empty. Desorption follows from that by detailed balance. “At once” marks a constant over kT/h, about 10¹³ s⁻¹, where this theory fails and no spread is given. A reaction's rate is how fast an unreacted site is converted for good, if that were its only reaction. A product can fall back until its by-product leaves, or until a further step uses it up, which is assumed to take a second. Only the time that a site spends unreacted is counted, so a rate can exceed that step's. A layer's group that leaves as a molecule counts as lost only once it's in the gas. An H atom that splits off an arriving molecule on a metal is assumed not to return. The rate includes the wait for a molecule, so it can't exceed the collisions, and methods that all reach that limit may still differ on the barrier. Tunnelling, other conformers and a weakly bound molecule's free gliding are left out, so the spread isn't the whole error. These are single steps on an ideal face, and not rates of growth.", "celsius": [150, 250, 350], "pressures_Pa": {"precursor": 10, "inhibitor": 100, "co-reactant": 100}}, "surfaces": {"TiSi₂(001)": {"is": "bare C54-TiSi₂(001)", "note": "This four-layer slab takes a slight (2×1) distortion, which is calculated and not a measured one.", "work_function_eV": {"r²SCAN+rVV10": 3.84}}, "SiO₂": {"is": "amorphous SiO₂ with 4.1 OH per nm²", "note": "This is one patch of 1.5 nm² of one glass, whose sites differ from each other and from other patches'. It has strained small rings, and hollows about 5 Å deep.", "its_form_here": "These are the values of another form of the surface, 0.02 eV below the prepared one in r²SCAN+rVV10, to which it relaxed once a molecule was taken off.", "slab's_band_edges_from_the_vacuum_eV": {"r²SCAN+rVV10": {"highest_filled": -7.92, "lowest_empty": -1.73}, "HSE06-D3(BJ)": {"highest_filled": -8.86, "lowest_empty": -1.55}}}}, "precursor_on_the_clean_surfaces": {"TiSi₂(001)": {"cell": "1.57 nm², 96 atoms before the gas, 3×3 k-points and 540 eV", "whole_molecule": {"held_by": "2 bonds between its O and the face's Ti, 4 bonds between its C and the face's Si, 1 bond between its Ru and the face's Si and 3 bonds between its C and the face's Ti", "shortest_distances_Å": {"its O to the face's Ti": 1.9, "its C to the face's Si": 1.9, "its Ru to the face's Si": 2.44}, "its_most_stretched_bond": "C–O, by 20%", "bader_charge_of_the_bound_molecule_e": -3.59, "binding_energy_eV": {"r²SCAN+rVV10": -2.98, "rev-vdW-DF2": -2.72, "optB88-vdW": -2.64, "spread": "0.34 eV (11%)"}, "vibrations": "calculated", "desorption": {"log10_rate_constant_per_second": {"r²SCAN+rVV10": [-14.8, -8.0, -3.4], "rev-vdW-DF2": [-11.7, -5.5, -1.3], "optB88-vdW": [-10.8, -4.7, -0.6], "spread": [4.0, 3.3, 2.8]}}}, "fastest_reaction_by_r²SCAN+rVV10_at_250_C": {"equation": "Ru(tmm)(CO)₃ → Ru(CO)₃* + tmm*", "doubts": ["Some of these results are doubtful; see the notes after them."], "sort": "scission of its Ru–tmm bond", "lengths_at_its_top_Å": {"Ru–C, parting": 2.78}, "bader_charge_of_the_gas's_atoms_at_its_end_e": -2.51, "reaction_energy_eV": {"r²SCAN+rVV10": -4.21, "rev-vdW-DF2": -3.87, "optB88-vdW": -3.89, "spread": "0.34 eV (8%)"}, "vibrations": "calculated and estimated", "notes_on_the_results": {"doubts": ["A constrained structure stands in for its transition state, so its rate is rough."]}}, "other_reactions": [{"equation": "Ru(tmm)(CO)₃ → Ru(tmm)(CO)₂* + CO*, with further changes of bonds", "doubts": ["Some of these results are doubtful; see the notes after them."], "r²SCAN+rVV10": {"reaction_energy_eV": -3.96}, "notes_on_the_results": {"doubts": ["Bonds other than its own changed too, and the energies include that.", "Its reaction energy is that of a lower form of the product, to which no way was calculated."]}}]}, "SiO₂": {"cell": "1.45 nm², 101 atoms before the gas, 1×1 k-points and 540 eV", "whole_molecule": {"held_by": "1 hydrogen bond between its O and the face's H", "shortest_distances_Å": {"its O to the face's H": 2.04}, "bader_charge_of_the_bound_molecule_e": 0.04, "binding_energy_eV": {"r²SCAN+rVV10": -0.86, "rev-vdW-DF2": -0.73, "optB88-vdW": -1.06, "HSE06-D3(BJ)": -0.93, "ωB97M-V": -0.89, "spread": "0.33 eV (38%)"}, "vibrations": "calculated", "desorption": {"log10_rate_constant_per_second": {"r²SCAN+rVV10": [8.8, 10.5, 11.6], "rev-vdW-DF2": [10.3, 11.7, 12.7], "optB88-vdW": [6.3, 8.5, 9.9], "HSE06-D3(BJ)": [7.9, 9.8, 11.0], "ωB97M-V": [8.4, 10.2, 11.4], "spread": [4.0, 3.2, 2.8]}}}, "fastest_reaction_by_r²SCAN+rVV10_at_250_C": {"equation": "O–H* + Ru(tmm)(CO)₃ → O–Ru(CO)₃(tmm·H)*", "doubts": ["Some of these results are doubtful; see the notes after them."], "sort": "addition of the face's O–H to its tmm ligand and its Ru", "lengths_at_its_top_Å": {"O–H, parting": 1.51, "H–C, forming": 1.3, "Ru–O, forming": 3.41}, "bader_charge_of_the_gas's_atoms_at_its_end_e": 0.73, "reaction_energy_eV": {"r²SCAN+rVV10": -1.23, "rev-vdW-DF2": -1.05, "optB88-vdW": -1.39, "HSE06-D3(BJ)": -1.19, "ωB97M-V": -1.33, "spread": "0.34 eV (28%)"}, "vibrations": "calculated", "notes_on_the_results": {"doubts": ["By r²SCAN+rVV10 at 250 °C its product mostly falls back, so its rate rests on the assumed further step, and would be higher if that is quicker.", "Its reaction energy is that of a lower form of the product, to which no way was calculated."]}}, "other_reactions": [{"equation": "Ru(tmm)(CO)₃ → Ru(tmm)(CO)₂* + CO", "doubts": ["Some of these results are doubtful; see the notes after them."], "r²SCAN+rVV10": {"reaction_energy_with_the_by_product_in_the_gas_eV": 0.93}, "notes_on_the_results": {"doubts": ["Its saddle is very loose, or another motion's."]}}]}}, "inhibitor_on_the_clean_surfaces": {"TiSi₂(001)": {"cell": "1.57 nm², 96 atoms before the gas, 3×3 k-points and 510 eV", "doubts": ["Some of these results are doubtful; see the notes after them."], "whole_molecule": {"held_by": "1 bond between its N and the face's Ti", "shortest_distances_Å": {"its N to the face's Ti": 2.43}, "its_most_stretched_bond": "Si–N, by 5%", "bader_charge_of_the_bound_molecule_e": -0.08, "binding_energy_eV": {"r²SCAN+rVV10": -1.21, "rev-vdW-DF2": -1.01, "optB88-vdW": -1.23, "spread": "0.22 eV (18%)"}, "vibrations": "calculated", "desorption": {"log10_prefactor_per_second_at_250_C": 19.2, "log10_rate_constant_per_second": {"r²SCAN+rVV10": [6.1, 8.6, 10.3], "rev-vdW-DF2": [8.4, 10.5, 11.9], "optB88-vdW": [5.7, 8.3, 10.1], "spread": [2.7, 2.2, 1.8]}}}, "fastest_reaction_by_r²SCAN+rVV10_at_250_C": {"equation": "SiMe₃(NMe₂) → C₅H₁₄NSi* + H*, by C–H scission", "doubts": ["Some of these results are doubtful; see the notes after them."], "sort": "scission of one of its C–H bonds", "lengths_at_its_top_Å": {"C–H, parting": 1.56}, "bader_charge_of_the_gas's_atoms_at_its_end_e": -1.48, "reaction_energy_eV": {"r²SCAN+rVV10": -1.37, "rev-vdW-DF2": -1.27, "optB88-vdW": -1.32, "spread": "0.10 eV (7%)"}, "vibrations": "calculated", "log10_prefactor_per_second_at_250_C": 12.5, "notes_on_the_results": {"doubts": ["By r²SCAN+rVV10 at 250 °C its H could return within a second, so its rate holds only if that H is carried off.", "Its reaction energy is that of a lower form of the product, to which no way was calculated."]}}, "other_reactions": [{"equation": "SiMe₃(NMe₂) → SiMe₃* + NMe₂*, with further changes of bonds", "doubts": ["Some of these results are doubtful; see the notes after them."], "r²SCAN+rVV10": {"reaction_energy_eV": -1.36}, "notes_on_the_results": {"doubts": ["Bonds other than its own changed too, and the energies include that.", "Its reaction energy is that of a lower form of the product, to which no way was calculated."]}}], "notes_on_the_results": {"doubts": ["The face has rearranged under the bound molecule, in that 2 of its Si–Si and 2 of its Ti–Si bonds parted. The binding includes that, and no barrier to it was searched for."]}}, "SiO₂": {"cell": "1.45 nm², 101 atoms before the gas, 1×1 k-points and 540 eV", "whole_molecule": {"held_by": "1 hydrogen bond between its N and the face's H", "shortest_distances_Å": {"its N to the face's H": 1.61}, "its_most_stretched_bond": "Si–N, by 3%", "bader_charge_of_the_bound_molecule_e": 0.12, "binding_energy_eV": {"r²SCAN+rVV10": -1.08, "rev-vdW-DF2": -1.06, "optB88-vdW": -1.3, "HSE06-D3(BJ)": -1.18, "ωB97M-V": -1.06, "spread": "0.24 eV (22%)"}, "vibrations": "calculated", "desorption": {"log10_prefactor_per_second_at_250_C": 18.4, "log10_rate_constant_per_second": {"r²SCAN+rVV10": [6.5, 8.8, 10.3], "rev-vdW-DF2": [6.8, 9.0, 10.5], "optB88-vdW": [4.0, 6.7, 8.6], "HSE06-D3(BJ)": [5.4, 7.9, 9.6], "ωB97M-V": [6.9, 9.1, 10.6], "spread": [2.9, 2.4, 2.0]}}}, "fastest_reaction_by_r²SCAN+rVV10_at_250_C": {"equation": "O–H* + SiMe₃(NMe₂) → O–SiMe₃* + HNMe₂", "doubts": ["Some of these results are doubtful; see the notes after them."], "sort": "exchange of its NMe₂ with the face's O–H", "lengths_at_its_top_Å": {"O–H, parting": 2.16, "H–N, forming": 1.02, "Si–O, forming": 1.93}, "reaction_energy_with_the_by_product_in_the_gas_eV": {"r²SCAN+rVV10": -0.99, "rev-vdW-DF2": -0.92, "optB88-vdW": -1.02, "HSE06-D3(BJ)": -1.01, "ωB97M-V": -1.0, "spread": "0.10 eV (10%)"}, "desorption_barrier_of_the_by_product_eV": {"r²SCAN+rVV10": 0.51, "rev-vdW-DF2": 0.47, "optB88-vdW": 0.66, "HSE06-D3(BJ)": 0.54, "ωB97M-V": 0.54, "spread": "0.19 eV (37%)"}, "vibrations": "calculated", "log10_prefactor_per_second_at_250_C": 12.1, "notes_on_the_results": {"doubts": ["An approximate top stands in for its transition state, so its rate is rough.", "Its top is a saddle that a separate search of ours found, and wasn't converged again here."]}}}}, "inhibitor_layers": {"TiSi₂(001)": {"form": "a layer of SiC₅H₁₄N and H from SiMe₃(NMe₂), held by C–Si and N–Ti bonds (SiMe₃(NMe₂) → SiC₅H₁₄N* + H*)", "molecules_in_the_cell": 2, "molecules_per_nm2": 1.3, "height_Å": 5.5, "bonds_to_the_face": {"C–Ti": {"for_each_molecule": 0.5, "mean_Å": 2.67}, "C–Si": {"for_each_molecule": 1.0, "mean_Å": 1.98}, "N–Ti": {"for_each_molecule": 1.0, "mean_Å": 2.42}}, "share_of_the_face_hidden_from_above": 0.6, "widest_opening_from_above_Å": 4.7, "widest_opening_with_one_missing_Å": 8.7, "energy_of_adding_the_first_eV": {"r²SCAN+rVV10": -1.35, "rev-vdW-DF2": -1.27, "optB88-vdW": -1.32, "spread": "0.08 eV (6%)"}, "loss_by_heat": {"equation": "C₅H₁₄NSi* → CH₂* + C₄H₁₂NSi*", "doubts": ["Only the scission of one of each molecule's Si–C bonds was searched. Its other bonds may part far sooner.", "Some of these results are doubtful; see the notes after them."], "reaction_energy_eV": {"r²SCAN+rVV10": 0.37, "rev-vdW-DF2": 0.32, "optB88-vdW": 0.4, "spread": "0.08 eV (22%)"}, "vibrations": "calculated and estimated", "log10_rate_of_crossing_its_top_per_molecule_per_second": {"r²SCAN+rVV10": [1.5, 3.7, 5.2], "rev-vdW-DF2": [3.1, 5.0, 6.3], "optB88-vdW": [2.0, 4.1, 5.6], "spread": [1.6, 1.3, 1.1]}, "notes_on_the_results": {"doubts": ["By r²SCAN+rVV10 at 250 °C its product mostly falls back, so its rate of crossing is an upper limit on its decomposing by this path.", "Bonds other than its own changed too, and the energies include that.", "In C₅H₁₄NSi* → CH₂* + C₄H₁₂NSi* nothing was followed to the gas. Its products lie where the path ended, which may be far above their lowest places. So the molecule may decompose nearly as fast as it crosses that top."]}}, "loss_by_H₂": {"equation": "C₅H₁₄NSi* + H₂ → SiMe₃(NMe₂) + H*", "reaction_energy_with_the_by_product_in_the_gas_eV": {"r²SCAN+rVV10": 0.92, "rev-vdW-DF2": 0.89, "optB88-vdW": 1.02, "spread": "0.13 eV (14%)"}, "vibrations": "calculated", "log10_rate_per_molecule_per_second": {"r²SCAN+rVV10": [-8.1, -5.7, -4.1], "rev-vdW-DF2": [-7.4, -5.1, -3.6], "optB88-vdW": [-8.0, -5.6, -4.0], "spread": [0.7, 0.6, 0.5]}}}, "SiO₂": {"form": "a layer of SiC₃H₉ from SiMe₃(NMe₂), held by Si–O bonds, in place of some of the face's H (SiMe₃(NMe₂) + H* → SiC₃H₉* + C₂H₇N)", "molecules_in_the_cell": 4, "molecules_per_nm2": 2.8, "height_Å": 3.1, "bonds_to_the_face": {"Si–O": {"for_each_molecule": 1.0, "mean_Å": 1.67}}, "share_of_the_face_hidden_from_above": 0.79, "widest_opening_from_above_Å": 3.2, "widest_opening_with_one_missing_Å": 5.1, "face's_protons_left_in_the_cell": {"O–H": 2}, "energy_of_adding_the_first_eV": {"r²SCAN+rVV10": -1.06, "rev-vdW-DF2": -0.97, "optB88-vdW": -1.11, "HSE06-D3(BJ)": -1.12, "ωB97M-V": -1.06, "spread": "0.15 eV (14%)"}, "loss_by_heat": {"equation": "C₃H₉OSi* + H* → C₃H₁₀OSi", "doubts": ["Some of these results are doubtful; see the notes after them."], "reaction_energy_with_the_by_product_in_the_gas_eV": {"r²SCAN+rVV10": 2.16, "rev-vdW-DF2": 1.95, "optB88-vdW": 2.21, "HSE06-D3(BJ)": 2.31, "ωB97M-V": 2.17, "spread": "0.36 eV (17%)"}, "vibrations": "calculated and estimated", "log10_rate_per_molecule_per_second": {"r²SCAN+rVV10": [-5.6, -1.4, 1.1], "rev-vdW-DF2": [-3.7, -0.4, 1.9], "optB88-vdW": [-6.0, -1.5, 1.2], "HSE06-D3(BJ)": [-7.2, -2.5, 0.2], "ωB97M-V": [-5.7, -1.7, 0.8], "spread": [3.5, 2.1, 1.7]}, "notes_on_the_results": {"doubts": ["Its top has no imaginary vibration among the atoms that were moved, so it's very flat, or needs more of the face to move.", "A path with a saddle 0.28 eV lower was passed over, for its poorer product or its other stages.", "The step C₃H₉OSi* + H* → C₃H₁₀OSi uses up a cell's 2 remaining acidic H, so by itself it can take at most 2 of its 4 molecules, and only thins the layer.", "The layer is crowded, in that its weakest molecule gains 0.4 eV less than a lone one in r²SCAN+rVV10. Any one molecule's loss can relieve that, so a fast loss may only thin the layer."]}}, "loss_by_H₂": {"equation": "C₃H₉Si* + H₂ → C₃H₁₀Si + H*", "doubts": ["Some of these results are doubtful; see the notes after them."], "reaction_energy_with_the_by_product_in_the_gas_eV": {"rev-vdW-DF2": 1.13, "optB88-vdW": 1.4, "HSE06-D3(BJ)": 1.21, "ωB97M-V": 1.29}, "vibrations": "calculated", "log10_rate_per_molecule_per_second": {"rev-vdW-DF2": [-24.9, -19.4, -15.7], "optB88-vdW": [-25.6, -20.0, -16.1], "HSE06-D3(BJ)": [-25.7, -16.2], "ωB97M-V": [-27.4, -21.4, -17.4]}, "notes_on_the_results": {"doubts": ["The layer is crowded, in that its weakest molecule gains 0.4 eV less than a lone one in r²SCAN+rVV10. Any one molecule's loss can relieve that, so a fast loss may only thin the layer."]}}}}, "precursor_on_a_full_layer": {"TiSi₂(001)": {"note": "These take the layer as given, though r²SCAN+rVV10 doesn't show it to stay at 150 or 250 or 350 °C.", "cell": "1.57 nm², with 140 atoms in the slab and its layer, 2×2 k-points and a cutoff of 540 eV", "not_searched": ["No attack on the inhibitor was searched, since none of the usual sorts suits it and this precursor."], "whole_molecule": {"held_by": "bonding of its Ru to the face's Si, bonding of its C to the face's Si, bonding of its O to the face's Ti and bonding of its C to the face's Ti", "shortest_distances_Å": {"its C to the face's Si": 1.92, "its Ru to the face's Si": 2.42}, "height_of_its_Ru_above_the_undisturbed_layer's_highest_heavy_atom_Å": -3.0, "bader_charge_of_the_bound_molecule_e": -2.99, "binding_energy_eV": {"r²SCAN+rVV10": -2.34, "rev-vdW-DF2": -2.19, "optB88-vdW": -2.33, "spread": "0.15 eV (6%)"}, "vibrations": "estimated", "desorption": {"log10_prefactor_per_second_at_250_C": 19.9, "log10_rate_constant_per_second": {"r²SCAN+rVV10": [-7.2, -2.0, 1.5], "rev-vdW-DF2": [-5.5, -0.6, 2.7], "optB88-vdW": [-7.1, -1.9, 1.6], "spread": [1.7, 1.4, 1.2]}}}, "other_reactions": [{"equation": "Ru(tmm)(CO)₃ → Ru(CO)₃* + tmm*, where the product has changes beyond this equation (1 CO parted from the Ru)", "doubts": ["Some of these results are doubtful; see the notes after them."], "notes_on_the_results": {"doubts": ["No barrier was found.", "At 250 °C its product mostly falls back.", "That nothing hinders its way from the gas is the learned potential's finding alone.", "Other bonds changed too, or an inhibitor was pushed up, and the energies include that."]}}]}, "SiO₂": {"note": "These take the layer as given, though r²SCAN+rVV10 doesn't show it to stay at 350 °C.", "cell": "1.45 nm², with 149 atoms in the slab and its layer, 1×1 k-points and a cutoff of 540 eV", "not_searched": ["No attack on the inhibitor was searched, since none of the usual sorts suits it and this precursor."], "whole_molecule": {"held_by": "no bond or hydrogen bond, going by distances", "shortest_distances_Å": {"its O to the face's Si": 3.42}, "height_of_its_Ru_above_the_undisturbed_layer's_highest_heavy_atom_Å": 1.5, "bader_charge_of_the_bound_molecule_e": -0.02, "binding_energy_eV": {"r²SCAN+rVV10": -0.53, "rev-vdW-DF2": -0.45, "optB88-vdW": -0.72, "HSE06-D3(BJ)": -0.57, "ωB97M-V": -0.59, "spread": "0.27 eV (51%)"}, "vibrations": "estimated", "desorption": {"log10_rate_constant_per_second": {"r²SCAN+rVV10": [12.6, "at once", "at once"], "rev-vdW-DF2": ["at once", "at once", "at once"], "optB88-vdW": [10.3, 11.7, 12.6], "HSE06-D3(BJ)": [12.1, "at once", "at once"], "ωB97M-V": [11.8, 12.9, "at once"]}}}, "other_reactions": [{"equation": "O–H* + Ru(tmm)(CO)₃ → O–Ru(CO)₃(tmm·H)*", "doubts": ["Some of these results are doubtful; see the notes after them."], "notes_on_the_results": {"doubts": ["At 250 °C its product mostly falls back.", "Its saddle wasn't followed down to the reactants and the products."]}}]}}, "precursor_on_a_layer_with_one_molecule_missing": {"TiSi₂(001)": {"note": "These take the layer as given, though r²SCAN+rVV10 doesn't show it to stay at 150 or 250 or 350 °C.", "cell": "1.57 nm², with 118 atoms in the slab and its layer, 2×2 k-points and a cutoff of 540 eV", "doubts": ["Some of these results are doubtful; see the notes after them."], "whole_molecule": {"held_by": "bonding of its O to the face's Ti, bonding of its C to the face's Si, bonding of its Ru to the face's Si and bonding of its C to the face's Ti", "shortest_distances_Å": {"its C to the face's Si": 1.91, "its O to the face's Ti": 1.89}, "height_of_its_Ru_above_the_undisturbed_layer's_highest_heavy_atom_Å": -2.3, "bader_charge_of_the_bound_molecule_e": -3.67, "binding_energy_eV": {"r²SCAN+rVV10": -3.11, "rev-vdW-DF2": -2.87, "optB88-vdW": -2.87, "spread": "0.24 eV (8%)"}, "vibrations": "estimated", "desorption": {"log10_prefactor_per_second_at_250_C": 19.7, "log10_rate_constant_per_second": {"r²SCAN+rVV10": [-16.6, -9.6, -4.9], "rev-vdW-DF2": [-7.3, -3.0], "optB88-vdW": [-7.3, -3.0]}}}, "reactions": "No further reaction was searched, since in the learned potential the precursor reacts freely with the face itself. The products of scission of its Ru–tmm bond didn't keep their bonds as DFT relaxed them.", "notes_on_the_results": {"doubts": ["It counts as whole here, but has taken so much charge from the surface that it has all but reacted.", "Other bonds changed too, or an inhibitor was pushed up, and the energies include that."]}}, "SiO₂": {"note": "These take the layer as given, though r²SCAN+rVV10 doesn't show it to stay at 350 °C.", "cell": "1.45 nm², with 137 atoms in the slab and its layer, 1×1 k-points and a cutoff of 540 eV", "not_searched": ["No attack on the inhibitor was searched, since none of the usual sorts suits it and this precursor."], "whole_molecule": {"held_by": "no bond or hydrogen bond, going by distances", "shortest_distances_Å": {"its H to the face's Si": 3.04}, "height_of_its_Ru_above_the_undisturbed_layer's_highest_heavy_atom_Å": 0.5, "bader_charge_of_the_bound_molecule_e": -0.01, "binding_energy_eV": {"r²SCAN+rVV10": -0.66, "rev-vdW-DF2": -0.52, "optB88-vdW": -0.85, "HSE06-D3(BJ)": -0.64, "ωB97M-V": -0.72, "spread": "0.33 eV (50%)"}, "vibrations": "estimated", "desorption": {"log10_prefactor_per_second_at_250_C": 17.6, "log10_rate_constant_per_second": {"r²SCAN+rVV10": [11.0, 12.3, "at once"], "rev-vdW-DF2": [12.6, "at once", "at once"], "optB88-vdW": [8.8, 10.5, 11.6], "HSE06-D3(BJ)": [12.4, "at once"], "ωB97M-V": [10.4, 11.8, 12.7]}}}, "fastest_reaction_by_r²SCAN+rVV10_at_250_C": {"equation": "O–H* + Ru(tmm)(CO)₃ → O–Ru(CO)₃(tmm·H)*", "doubts": ["Some of these results are doubtful; see the notes after them."], "sort": "addition of the face's O–H to its tmm ligand and its Ru", "lengths_at_its_top_Å": {"O–H, parting": 1.6, "H–C, forming": 1.22, "Ru–O, forming": 3.1}, "reaction_energy_eV": {"rev-vdW-DF2": 0.03, "optB88-vdW": -0.38, "HSE06-D3(BJ)": -0.05, "ωB97M-V": -0.35}, "vibrations": "estimated", "log10_prefactor_per_second_at_250_C": 12.5, "notes_on_the_results": {"doubts": ["By r²SCAN+rVV10 at 250 °C its product mostly falls back, so its rate rests on the assumed further step, and would be higher if that is quicker."]}}, "other_reactions": [{"equation": "Ru(tmm)(CO)₃ → Ru(tmm)(CO)₂* + CO", "r²SCAN+rVV10": {"reaction_energy_with_the_by_product_in_the_gas_eV": 1.1}}]}}, "comparison": {"about": "These are calculated steps on ideal slabs, and no forecast of whether or where a film grows, even where the methods agree. A rule that we built on such steps called 22 of 50 published cases of selective deposition rightly (44%), where always saying “no selectivity” gets 25. What follows comes from the same states as the rates above. The precursor's uptake is how often an empty site gains it for at least a second. Where the bound molecule stays that long, every collision is assumed to count, less any that a calculated saddle before that state turns back. Otherwise it's the collisions times the chance of its likeliest reaction that leaves its central atom there. It has a range where a product can fall back or carry that atom off, or where the whole molecule, if it ignored its neighbours, would fill most sites but leaves within a second, as the further step that uses that state up takes a second or no time. Where r²SCAN+rVV10 has a by-product leave within that second, its calculated exit is the further step, and gives no range. By our own criterion the inhibitor stays where a lone molecule takes the layer's form within 100 s at 100 Pa, and then can't return to the gas within a second. A form that loses an H to a metal, or an acidic one to a bare metallic nitride's N or a metal's adsorbed O (whose hop to the metal is assumed), stays instead unless it's over 0.2 eV uphill in free energy, with that H adsorbed or gone as H₂ at 0.1 Pa, and always where we lack the H's energy. The layer is then taken to be complete, unless heat removes one of its molecules, or takes one over the top of a scission on a metal (other than a β hydrogen's), within a second, which may only thin it, and the precursor then has no rate. Nor has it where a form that wouldn't last crosses such a top, or loses one of two fragments other than H, sooner than it returns to the gas. Otherwise, where no form stays the surface is taken to be clean, though a few molecules may still break there, and where only another form does, whose layer wasn't calculated, the precursor has no rate. A layer is full by our own cut-off on what a further molecule gains, and a missing molecule's site is as it was before the inhibitor came. Further bonds, cross-links and reactions of a molecule's leftover ligands are left out, and only a few sorts of loss were searched. A form that has given off a by-product is assumed not to return, though on a hydroxylated oxide it might, by taking a neighbouring OH's proton.", "the_inhibitor's_fate": {"TiSi₂(001)": {"note": "These leave out a possible way of decomposing, which wasn't searched.", "r²SCAN+rVV10": ["thins or decomposes", "thins or decomposes", "thins or decomposes"], "rev-vdW-DF2": ["thins or decomposes", "thins or decomposes", "thins or decomposes"], "optB88-vdW": ["thins or decomposes", "thins or decomposes", "thins or decomposes"]}, "SiO₂": {"r²SCAN+rVV10": ["stays", "stays", "is thinned by heat"], "rev-vdW-DF2": ["stays", "stays", "is thinned by heat"], "optB88-vdW": ["stays", "stays", "is thinned by heat"], "HSE06-D3(BJ)": ["stays", "stays", "is thinned by heat"], "ωB97M-V": ["stays", "stays", "is thinned by heat"]}}, "log10_of_the_precursor's_uptake_on_TiSi₂(001)_over_that_on_SiO₂": {"without the inhibitor": {"r²SCAN+rVV10": [7.6, 8.0, "7.0 to 9.6"], "rev-vdW-DF2": [8.5, "7.9 to 9.6", "7.5 to 11.0"], "optB88-vdW": [4.5, "4.7 to 6.4", "4.8 to 8.3"], "spread": [4.0, 3.3, 2.7]}}, "at_250_C": {"the inhibitor": "By r²SCAN+rVV10, on TiSi₂(001) the inhibitor thins or decomposes, and on SiO₂ it stays. On TiSi₂(001) the layer's form lasts only if the H that it loses is carried off. On TiSi₂(001) heat breaks up a better-held molecule of the layer in very roughly 10^-4 s (C₅H₁₄NSi* → CH₂* + C₄H₁₂NSi*, +0.4 eV), though its fragments may rejoin. What that leaves can differ from the calculated gap. On SiO₂ the inhibitor's own barrier is rough, as its top is no saddle. On SiO₂ heat removes a better-held molecule of the layer in very roughly 10^1 s (C₃H₉OSi* + H* → C₃H₁₀OSi, +2.2 eV), but that uses up the acidic H, and so only thins it. What that leaves can differ from the calculated gap. On SiO₂ one more molecule would still lower the free energy, by about 0.5 eV. On SiO₂ our full layer is denser than most measured trimethylsilyl layers on silica, so a real one may block far less.", "without the inhibitor": "By r²SCAN+rVV10, on TiSi₂(001) the precursor binds by 3.0 eV and stays, and is assumed to be taken up at every collision, which is an upper limit, as any barrier on its way in is left out. On SiO₂ the precursor is taken up by reacting (O–H* + Ru(tmm)(CO)₃ → O–Ru(CO)₃(tmm·H)*), at about 10^-4 s⁻¹. Its calculated uptake is at least tenfold faster on TiSi₂(001) by all 3 methods."}}}